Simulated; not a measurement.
{"formula": "MgRu2O8", "space_group": "P1", "property": "surface energy and band edges", "of": {"face": "(1 1 2)", "terminations": ["half a plane of O, with O at 0.64 Å beneath it as cut", "half a plane of O, with Mg at 0.16 Å beneath it as cut"]}, "method": {"name": "r²SCAN+rVV10 on a slab", "program": "dft", "known_error": "Magnets with a gap are untested, and on ten faces of other crystals ionisation energies were on average 0.8 eV too low in r²SCAN and 0.4 eV off in HSE06, and up to 1.7 and 1.1 too low."}, "notes": ["The moments are sizes, for each element's outermost atoms, however deep those lie. Each is within a sphere whose radius is about 0.4 of its atom's shortest bond, so a change in that bond at the face changes the value by that alone.", "The cut leaves half of one plane on each side, and a face that ends in a whole plane can have very different values.", "The cut breaks 3.6 Mg–O (1.93 to 1.98 Å) bonds per nm², for the two new faces together.", "The slab's two sides differ, so its energy and stress are their means, and any pair of numbers is in the order of the terminations.", "The slab's atoms weren't shaken in DFT, so any distortion that orders the orbitals at the face may have been missed. In our tests with a U on six faces whose ions have a choice of orbitals, shaking lowered two surface energies, by 12 and 23%.", "The slab is bare and stoichiometric. A learned potential (PET-OMat) chose its cut and starting positions, from which r²SCAN+rVV10 relaxed it, with its middle held. A reconstruction may have been missed.", "The remaining notes are on the crystal's structure and ground state.", "Without a U, the gap in r²SCAN+rVV10 of a compound with moments on an open d shell can be several times too narrow.", "r²SCAN+rVV10 can choose the wrong magnetic order, or give one to a crystal that really has none."], "caution": "Some of these results are doubtful; see the notes after them.", "values": {"mean_surface_energy_J_per_m2": null, "ionisation_energy_eV": [6.5, 5.86], "electron_affinity_eV": [6.35, 5.71], "mean_tensile_surface_stress_averaged_over_directions_N_per_m": 0.2, "outer_atoms_move_out_from_slab_middle_A": [{"O": -0.19}, {"O": -0.19}], "moment_within_spheres_of_topmost_atoms_μB": [{"Ru": 0.33}, {"Ru": 0.38}], "their_moment_within_spheres_in_the_crystal_μB": [{"Ru": 0.69}, {"Ru": 0.14}]}, "structure": {"cell": {"a": 5.471, "b": 5.574, "c": 6.873, "alpha": 70.9, "beta": 72.42, "gamma": 67.31}, "sites": [["Mg", "1a", 0, 0, 0], ["Ru", "1a", 0.3112, 0.2655, 0.4913], ["Ru", "1a", 0.6865, 0.6615, 0.0789], ["O", "1a", 0.0498, 0.2632, 0.7068], ["O", "1a", 0.2395, 0.1875, 0.3024], ["O", "1a", 0.3554, 0.5736, 0.4053], ["O", "1a", 0.3842, 0.8596, -0.0062], ["O", "1a", 0.5913, 1.0347, 0.5695], ["O", "1a", 0.7882, 0.7722, 0.2443], ["O", "1a", 0.773, 0.314, 0.1177], ["O", "1a", 0.9264, 0.7649, 0.8604]], "relaxed_in": "r²SCAN+rVV10", "starting_structure": "a calculated one from the Materials Project", "slab": {"atoms": 66, "thickness_A": 19.1, "surface_cell": {"a": 6.12, "b": 9.16, "gamma": 90.0}}}, "ground_state": {"method": "r²SCAN+rVV10", "program": "dft", "energy_above_hull_meV_per_atom": 245, "magnetic_order": "ferromagnetic", "kind_of_order_is_decided_in_this_method": false}, "notes_on_the_results": {"notes": ["Relaxed in a learned potential, the crystal would itself distort in this face's cell. That may have lowered the surface energy by up to 0.25 J/m², so it isn't given as a value. The slab's free planes may have distorted too, so its other values are less sure.", "Relaxing moves O atoms by up to 2.3 Å, so the values are of a face that has rearranged, and may no longer end as it was cut.", "The slab was started in the crystal's magnetic order, and no other was tried, but the spins of some Ru atoms near a face turned over.", "A calculation of the band edges in HSE06 failed, since the slab's spins changed in one of its runs.", "Another cut of this face, which the learned potential puts about as low or lower, wasn't calculated to the end or failed a check.", "The remaining notes are on the crystal's structure and ground state.", "The crystal's relaxation moved far from the starting structure.", "The crystal's strongest bonds, judged by their lengths, formed layers before its relaxation, and now form a three-dimensional network.", "Started from a learned potential's guess instead, DFT relaxes the crystal into another form, with space group P1 and 13.56 Å³ per atom, which is 43 meV per atom lower.", "Another structure of this formula, one from the Materials Project in space group C2/m, lies 84 meV per atom below the crystal.", "The ground state leaves out spin–orbit coupling, which is strong on Ru, and can change or remove the moments, and with them the order and any gap."]}, "run_times": {"this_property": ["The learned potential PET-OMat, first guess at the structure, which DFT may not use (11 atoms): 15 s on 4 vCPUs (AMD EPYC).", "The learned potential PET-OMat, screening and relaxations of candidate slabs, 3 runs (at most 96 atoms): from 2.3 min (1 face) to 12 min (14 faces) on 16 vCPUs (AMD EPYC), summing to 19 min.", "r²SCAN+rVV10 single point, 28 runs (spin-polarised): from 19 s (11 atoms, 210 k-points) to 11 min (66 atoms, 54 k-points, cell with vacuum) on 16 vCPUs, summing to 1.8 h.", "r²SCAN+rVV10 single point, 2 runs (110 atoms, 50 k-points, spin-polarised, cell with vacuum): 11 min each on 32 vCPUs (AMD EPYC).", "r²SCAN+rVV10 relaxation in a fixed cell, 16 runs (spin-polarised, cell with vacuum): from 62 s (22 atoms, 20 k-points, 9 steps) to 57 min (110 atoms, 21 k-points, 29 steps) on 16 vCPUs (AMD EPYC), summing to 2.7 h.", "r²SCAN+rVV10 single point with band energies, 3 runs (spin-polarised): from 14 s (11 atoms, 120 k-points, bands at 1 k-point) to 9.5 min (66 atoms, 54 k-points, bands at 17 k-points, cell with vacuum) on 16 vCPUs (AMD EPYC), summing to 13 min.", "r²SCAN+rVV10 single point with band energies (11 atoms, 48 k-points, bands at 1 k-point, spin-polarised): 21 s on 4 vCPUs (AMD EPYC).", "HSE06 single point with band energies, 2 runs (11 atoms, 48 k-points, bands at 5 k-points, spin-polarised): 45 to 57 s each on 16 vCPUs (AMD EPYC).", "PBEsol+U single point, 4 runs (11 atoms, 18 k-points, spin-polarised): 6 to 9 s each on 4 vCPUs (AMD EPYC), summing to 31 s.", "PBEsol+U search for the lowest filling of the orbitals (11 atoms, 18 k-points, spin-polarised, light settings): 56 s on 4 vCPUs (AMD EPYC).", "HSE06 single point with band energies (11 atoms, 48 k-points, bands at 7 k-points, spin-polarised): 63 s on 16 vCPUs (AMD EPYC).", "HSE06 single point, 2 runs (spin-polarised, cell with vacuum): 2.1 min (22 atoms, 16 k-points) and 5.8 min (44 atoms, 12 k-points) on 16 vCPUs (AMD EPYC).", "Together these used 95 vCPU-hours.", "These runs were for 5 cuts of its faces together."]}}